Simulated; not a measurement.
{"formula": "Bi3InSn2Se8", "space_group": "C2/m", "property": "point defect", "of": {"defect": "Mg on In's site"}, "method": {"name": "r²SCAN+rVV10 supercell at one k-point, searched from several starting structures in PBEsol, corrected for its size, and set against HSE06's band edges", "program": "VASP 6.6.1, with our DFT code for the band edges and the permittivity, and pydefect 0.10.1 for the correction", "known_error": "Twenty-four acceptors' levels were 0.26 eV from measured ones on average, and mostly too deep; formation energies were 0.5 eV off for Schottky and Frenkel pairs, nearly all in halides, and a like calculation of neutral oxygen vacancies was 0.8 eV off."}, "notes": ["Charges from +1 to −1 were calculated, in a supercell of 70 atoms whose images lie 12.4 Å apart. There, at one mean-value k-point, away from Γ, VASP relaxed nine defect structures with PBEsol, and then, with r²SCAN+rVV10, the best at each charge that the defect held. A relaxation stops, often at its first step in the second functional, once it is predicted to gain under 4 meV more in the first or 8 meV in the second, and that gain is counted. One that runs out of steps may have up to 50 meV left. The size correction (after Kumagai and Oba) uses a static permittivity of 26 to 69 by axis.", "Only the nearest neighbours are listed, so longer bonds may be left out.", "The remaining notes are on the crystal's structure and ground state.", "Without spin–orbit coupling, the gap in r²SCAN+rVV10 of a compound of Pb, Bi or Po can be far wider than the real one, as it is in PbTe and Bi₂Te₃.", "With spin–orbit coupling a gap in r²SCAN+rVV10 is usually too narrow, so it needn't be nearer the real one than the gap without."], "caution": "Some of these results are doubtful; see the notes after them.", "structure": {"cell": {"a": 13.636, "b": 4.123, "c": 15.429, "beta": 114.09}, "sites": [["Bi", "2a", 0, 0, 0], ["Bi", "4i", 0.3495, 0, 0.1396], ["In", "2d", 0, 0.5, 0.5], ["Sn", "4i", 0.2819, 0, 0.6428], ["Se", "4i", 0.0028, 0, 0.1918], ["Se", "4i", 0.1184, 0, 0.4648], ["Se", "4i", 0.3354, 0, 0.9365], ["Se", "4i", 0.3397, 0, 0.3209]], "relaxed_in": "r²SCAN+rVV10", "starting_structure": "a calculated one from the Open Quantum Materials Database"}, "values": {"host_band_gap_eV": 0.65, "stable_charges": [0, -1], "transition_levels": [{"charges": "0/-1", "above_valence_band_eV": 0.0, "below_conduction_band_eV": 0.65, "kind": "shallow acceptor"}], "formation_energy_with_fermi_level_at_valence_band_top_eV": {"0": 0.82, "-1": 0.82}, "formation_energy_with_fermi_level_in_mid_gap_eV": 0.5, "growth_for_these_energies": {"favours_the_defect": "most", "chemical_potentials_from_elements_at_0_K_eV": {"Mg": -2.65, "In": -1.12}, "in_equilibrium_with": ["the phases into which the crystal would decompose, in its place", "solid SnSe from the Materials Project", "solid In₂Se₃ (structure by analogy)", "solid SnSe₂ from the Materials Project", "solid MgIn₂Se₄ from the Materials Project"]}}, "ground_state": {"method": "r²SCAN+rVV10", "program": "our DFT code", "energy_above_hull_meV_per_atom": 8, "magnetic_order": "none"}, "notes_on_the_results": {"notes": ["Aligned by the mean electrostatic potential, HSE06's valence-band top lies 0.14 eV below r²SCAN+rVV10's, and its conduction-band bottom 0.05 eV above r²SCAN+rVV10's, whose gap is 0.46 eV with the supercell's settings. Spin–orbit coupling is left out, and may narrow that gap by up to about 1 eV. Unless it is said below, a deep level stays put while those edges move, so its depth changes by that edge's shift.", "The level (0/−1) is shallow: no deeper state of its hole was found by a search that began in PBEsol, and a hydrogen-like model with a calculated band mass of 0.56 free-electron masses binds it by under 0.01 eV.", "At a charge of −1, it has 6 Se at 2.68 to 2.82 Å, where In had 6 Se at 2.74 to 2.80 Å.", "These energies put the crystal 8 meV per atom above its competing phases of other formulas, which is within the functional's error, so it is taken as level with them, which narrows the chemical potentials' range or fixes them.", "With the Fermi level at the valence-band top, the formation energy is 0.89 eV at a charge of +1. By these runs that charge is never stable, and in a larger cell the defect may not keep it.", "The remaining notes are on the crystal's structure and ground state.", "Spin–orbit coupling takes the ground state's density of states at the Fermi level from 0.00 to 0.03 per eV per atom."]}, "run_times": {"this_property": ["Our DFT code, r²SCAN single point (14 atoms, 36 k-points): 12 s on 4 vCPUs (AMD EPYC).", "Our DFT code, r²SCAN single point (14 atoms, 135 k-points): 10 s on 16 vCPUs (Intel Xeon).", "Our DFT code, r²SCAN single point with band energies, 3 runs (14 atoms, 80 k-points): from 26 s (bands at 10 k-points) to 75 s (bands at 98 k-points) on 4 vCPUs (Intel Xeon), summing to 2.2 min.", "Our DFT code, r²SCAN single point with band energies, 3 runs (14 atoms): from 7 s (64 k-points, bands at 4 k-points) to 15 s (80 k-points, bands at 10 k-points) on 16 vCPUs, summing to 32 s.", "Our DFT code, HSE06 single point with band energies (14 atoms, 40 k-points, bands at 4 k-points): 3.2 min on 32 vCPUs (AMD EPYC).", "Our DFT code, r²SCAN DFPT Γ-point phonons, permittivity and Born charges with their ground state (14 atoms, 135 k-points, 270-point k-mesh for the density and further k-points of its own for the field's response): 5.9 min on 16 vCPUs (AMD EPYC).", "pydefect, finite-size charge corrections, 10 runs: 2 to 3 s each on 4 vCPUs (AMD EPYC), summing to 22 s.", "Its runs, timed or not, include those on the perfect crystal, and any on an element, but not those behind its hull of competing phases."]}}